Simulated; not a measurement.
{"material": "Re₃B on AlN(10-10)", "family": "contacts to nitride semiconductors", "design": {"semiconductor": "AlN", "face": "(10-10)", "contact": "Re3B"}, "name": "Re₃B on AlN(10-10)", "semiconductor": "AlN", "semiconductor_face": "(10-10)", "contact": "Re3B", "contact_structure": "relaxed from COD 1511311", "contact_space_group": "Cmcm", "spin": "none, so any magnetic order is left out", "terminating_element": null, "segregated_element": null, "method": "Periodic cells of alternating semiconductor and contact, each with two interfaces and its own orientation of the contact, which takes the strain. The learned potential PET-MAD chose each cell's endings and arrangement. Our DFT code then relaxed all but the semiconductor's middle in r²SCAN (PAW, 480 eV). A barrier joins r²SCAN's Fermi level to the bulk's HSE06 band edges through the electrostatic potential in that middle, with spin–orbit coupling in the valence edge. It and the interface energy are means of the cell's two interfaces. The interface energy is against the bulk semiconductor and the strained contact, whose strain energy is the learned potential's, at the chemical potentials given, which are in the middle of any range that is left free, and against the pure element for any added atoms. That with no reservoir has each cell at the potentials that favour it least, of those that the two crystals allow. A relaxation has settled once its forces are under 0.12 eV/Å and the next step promises under 0.03 eV, or once they are under 0.35 eV/Å and two steps have gained under 0.03 eV.", "check_against_measurements": {"summary": "This method failed its comparison with measurements on such contacts. Against published electron barriers of 13 contacts on GaN and AlN, it was 1.16 eV off (root mean square), though studies of n-type and p-type layers differ by more than that among themselves. Within one study, the difference between two contacts was 1.00 eV off, which is worse than the 0.42 eV of predicting none. AlGaN₂, BN, most compounds and interface energies are unchecked. That comparison came before the search was made to favour stoichiometric faces, and a rerun of most of its cases was still worse than predicting none. The calculated gaps of GaN and AlN are 3.15 and 5.61 eV, against a measured 3.43 (Liu et al., MRS Proceedings) and 6.02 (Physical Review B 82, 075208, 2010). So these values are this method's, and aren't known to be a real contact's.", "properties": {}}, "notes": ["with one cell, the barrier is that of the arrangement found, and another search could give a different one", "every interface is clean and at 0 K; the search lets the outer 3 to 4 Å of each crystal mix, which for a reactive metal can take up most or all of the contact, as that may be only 11 Å thick", "the search is short and can miss the lowest arrangement, and the barriers have no image lowering or band bending", "the k-mesh is shifted to leave out the zone's centre, so states at a band's very edge aren't sampled; a negative barrier means that the Fermi level lies in the band, and its size is rough", "VASP supplied the band edges' small steps from the k-mesh to the true extrema, and the spin–orbit shift", "in choosing the cells, any more or less N than a stoichiometric face has was priced at whichever end of the semiconductor's range of chemical potentials favours it least"], "electron_barrier_eV": 2.55, "hole_barrier_eV": 3.06, "hse06_band_gap_eV": 5.61, "interface_energy_J_per_m2": 3.17, "interface_energy_with_no_reservoir_J_per_m2": 3.43, "values_are": "means over the cells", "cells_without_a_result": 0, "barrier_standard_error_eV": 0.27, "barrier_standard_error_is": "from the 0.27 eV by which such a contact's cells usually scatter", "chemical_potentials_against_the_elements_eV": {"Al": -1.63, "N": -1.63, "Re": -0.15, "B": -0.45}, "cells": [{"contact_face": "(001)", "contact_strains_percent": [-2.2, -6.7], "area_angstrom2": 61.8, "formula": "Al72B21N72Re50", "electron_barrier_eV": 2.55, "hole_barrier_eV": 3.06, "interface_energy_J_per_m2": 3.17, "rough_electron_barriers_at_the_semiconductors_upper_and_lower_faces_from_the_field_in_its_middle_eV": [2.74, 2.36], "k_mesh": [4, 4, 1], "largest_force_eV_per_angstrom": 0.102, "relaxation_settled": true, "thickest_mixed_layer_angstrom": 0.0, "contact_atoms": 71, "contact_atoms_over_3.6_angstrom_from_the_semiconductors": 45, "structure_from_the_learned_potential": {"lattice_angstrom": [[-6.212, 0.0, 0.0], [-3.106, -9.947, 0.0], [1.781, 4.393, 38.206]], "species": ["Re", "Re", "Re", "Re", "Re", "Re", "Re", "Re", "Re", "Re", "B", "B", "Re", "Re", "B", "Re", "Re", "Re", "B", "B", "N", "Al", "N", "Al", "Al", "Al", "N", "N", "N", "Al", "N", "Al", "Al", "N", "Al", "N", "N", "Al", "N", "Al", "N", "Al", "N", "Al", "N", "N", "N", "N", "Al", "Al", "Al", "Al", "Al", "N", "Al", "N", "Al", "N", "Al", "N", "Al", "N", "Al", "N", "Al", "N", "Al", "N", "Al", "N", "Al", "N", "Al", "N", "Al", "N", "Al", "N", "Al", "N", "Al", "N", "Al", "N", "Al", "N", "Al", "N", "Al", "N", "Al", "N", "Al", "N", "Al", "N", "Al", "N", "Al", "N", "Al", "N", "Al", "N", "Al", "N", "Al", "N", "Al", "N", "Al", "N", "Al", "N", "Al", "N", "Al", "N", "Al", "N", "Al", "N", "Al", "N", "Al", "N", "Al", "N", "Al", "N", "Al", "N", "Al", "Al", "Al", "Al", "N", "N", "N", "N", "N", "Al", "Al", "N", "N", "Al", "Al", "N", "Al", "N", "Al", "N", "Al", "N", "N", "Al", "N", "N", "Al", "N", "Al", "Al", "N", "Al", "B", "B", "Re", "Re", "B", "B", "Re", "B", "Re", "Re", "B", "Re", "Re", "Re", "Re", "Re", "Re", "Re", "Re", "Re", "Re", "B", "B", "B", "B", "B", "Re", "Re", "Re", "Re", "Re", "Re", "Re", "Re", "Re", "Re", "Re", "Re", "Re", "Re", "Re", "B", "B", "B", "B", "B", "Re", "Re", "Re", "Re", "Re"], "cartesian_positions_angstrom": [[-0.45, 0.038, -15.872], [-4.842, -1.977, -15.915], [-2.993, -3.931, -15.72], [-5.443, -7.938, -15.698], [-7.258, -5.912, -15.643], [-3.078, -0.463, -14.737], [-1.224, -2.212, -14.666], [-5.457, -4.119, -14.406], [-7.984, -8.423, -14.568], [-3.662, -6.328, -14.485], [-8.019, -6.576, -13.571], [-3.693, -4.494, -13.404], [-5.504, -1.038, -13.54], [-4.137, -8.96, -13.493], [-6.214, -8.775, -13.409], [-1.592, -4.497, -13.39], [-5.971, -6.69, -13.257], [-3.36, -2.444, -13.186], [-6.569, -2.791, -12.639], [-3.333, -7.339, -12.465], [-6.223, -1.967, -11.379], [-3.056, 0.048, -11.338], [-3.104, -1.868, -11.27], [-3.135, -9.854, -11.27], [-3.075, -4.937, -11.179], [-6.26, -4.922, -11.18], [-6.181, -6.803, -11.14], [-3.1, -6.832, -11.12], [-7.746, -9.361, -10.397], [-4.656, -2.481, -10.351], [-4.663, -4.36, -10.34], [-1.581, -2.475, -10.319], [-7.722, -7.458, -10.304], [-4.672, -9.373, -10.297], [-4.677, -7.466, -10.262], [-1.571, -4.348, -10.22], [-4.669, -1.887, -8.583], [-4.652, 0.012, -8.544], [-1.551, -1.887, -8.553], [-4.664, -4.966, -8.504], [-7.76, -6.879, -8.521], [-1.556, 0.0, -8.492], [-4.658, -6.864, -8.504], [-7.768, -4.98, -8.452], [-3.097, -9.355, -7.642], [-6.219, -9.354, -7.633], [-6.207, -4.372, -7.617], [-3.118, -4.371, -7.617], [-3.114, -2.476, -7.631], [-6.212, -2.476, -7.628], [-3.102, -7.458, -7.61], [-6.21, -7.456, -7.602], [-3.109, -4.961, -5.812], [-3.104, -6.86, -5.834], [-6.209, -4.96, -5.811], [-6.212, -6.858, -5.83], [-3.102, -9.934, -5.823], [-6.211, -1.885, -5.847], [-6.214, -9.935, -5.82], [-3.108, -1.886, -5.849], [-4.659, -7.446, -4.931], [-4.659, -9.345, -4.931], [-7.765, -7.446, -4.931], [-7.765, -9.345, -4.931], [-1.553, -2.472, -4.931], [-1.553, -4.371, -4.931], [-4.659, -2.472, -4.931], [-4.659, -4.371, -4.931], [-1.553, -4.959, -3.138], [-7.765, -6.858, -3.138], [-4.659, -4.959, -3.138], [-4.659, -6.858, -3.138], [-7.765, -9.932, -3.138], [-4.659, -1.885, -3.138], [-4.659, -9.932, -3.138], [-1.553, -1.885, -3.138], [-3.106, -7.446, -2.242], [-3.106, -9.345, -2.242], [-6.212, -7.446, -2.242], [-6.212, -9.345, -2.242], [-6.212, -2.472, -2.242], [-6.212, -4.371, -2.242], [-3.106, -2.472, -2.242], [-3.106, -4.371, -2.242], [-6.212, -4.959, -0.448], [-6.212, -6.858, -0.448], [-3.106, -4.959, -0.448], [-3.106, -6.858, -0.448], [-6.212, -9.932, -0.448], [-3.106, -1.885, -0.448], [-3.106, -9.932, -0.448], [-6.212, -1.885, -0.448], [-7.765, -7.446, 0.448], [-7.765, -9.345, 0.448], [-4.659, -7.446, 0.448], [-4.659, -9.345, 0.448], [-4.659, -2.472, 0.448], [-4.659, -4.371, 0.448], [-1.553, -2.472, 0.448], [-1.553, -4.371, 0.448], [-4.659, -4.959, 2.242], [-4.659, -6.858, 2.242], [-1.553, -4.959, 2.242], [-7.765, -6.858, 2.242], [-4.659, -9.932, 2.242], [-1.553, -1.885, 2.242], [-7.765, -9.932, 2.242], [-4.659, -1.885, 2.242], [-6.212, -7.446, 3.138], [-6.212, -9.345, 3.138], [-3.106, -7.446, 3.138], [-3.106, -9.345, 3.138], [-3.106, -2.472, 3.138], [-3.106, -4.371, 3.138], [-6.212, -2.472, 3.138], [-6.212, -4.371, 3.138], [-3.106, -4.959, 4.931], [-3.106, -6.858, 4.931], [-6.212, -4.959, 4.931], [-6.212, -6.858, 4.931], [-3.106, -9.932, 4.931], [-6.212, -1.885, 4.931], [-6.212, -9.932, 4.931], [-3.106, -1.885, 4.931], [-4.662, -7.447, 5.819], [-4.66, -9.345, 5.839], [-7.762, -7.448, 5.82], [-7.761, -9.346, 5.841], [-1.554, -2.472, 5.822], [-1.556, -4.371, 5.833], [-4.656, -2.47, 5.821], [-4.659, -4.369, 5.828], [-4.661, -4.959, 7.603], [-7.775, -4.962, 7.612], [-1.549, 0.009, 7.623], [-4.644, 0.011, 7.628], [-4.65, -1.884, 7.63], [-1.553, -1.886, 7.63], [-7.761, -6.864, 7.628], [-4.669, -6.861, 7.629], [-6.216, -4.375, 8.497], [-3.111, -7.458, 8.484], [-6.208, -2.476, 8.496], [-3.118, -4.364, 8.527], [-3.099, -9.349, 8.519], [-3.102, -2.468, 8.52], [-6.215, -7.466, 8.518], [-6.196, -9.362, 8.57], [-6.209, -4.984, 10.253], [-3.115, -6.833, 10.27], [-3.156, -4.965, 10.302], [-6.2, -1.874, 10.297], [-6.18, 0.011, 10.294], [-6.244, -6.86, 10.348], [-3.096, -1.891, 10.369], [-3.075, 0.02, 10.38], [-1.566, -4.412, 11.101], [-4.712, -4.407, 11.194], [-7.817, -7.441, 11.177], [-7.749, -9.308, 11.175], [-1.525, -2.454, 11.231], [-4.682, -2.517, 11.222], [-4.606, -9.248, 11.207], [-4.66, -7.316, 11.232], [-7.402, -4.382, 12.492], [-4.03, -9.03, 12.598], [-7.963, -9.254, 13.258], [-5.139, -4.742, 13.329], [-4.73, -2.452, 13.408], [-0.482, -0.602, 13.364], [-3.414, -7.023, 13.529], [-7.511, -7.216, 13.593], [-2.758, -0.966, 13.68], [-6.959, -2.693, 13.689], [-3.139, -4.919, 13.682], [-7.559, -5.265, 14.551], [-5.729, -7.194, 14.755], [-3.308, -3.148, 14.868], [-4.026, -9.138, 14.91], [-5.246, -1.151, 15.032], [-6.423, -9.582, 15.949], [-8.258, -7.642, 15.844], [-3.948, -5.615, 15.821], [-5.81, -3.645, 15.898], [-1.505, -1.623, 16.045], [-1.77, -0.052, 17.511], [-4.236, -4.066, 17.366], [-6.731, -8.046, 17.447], [-6.104, -2.067, 17.43], [-2.404, -6.095, 17.338], [-6.396, -5.931, 17.116], [-8.894, -9.872, 17.298], [-2.049, -3.956, 17.197], [-4.529, -7.868, 17.204], [-3.915, -1.958, 17.271], [-8.477, -7.746, 18.758], [-1.645, -1.815, 18.807], [-4.114, -5.747, 18.709], [-6.636, -9.763, 18.804], [-5.976, -3.792, 18.718], [-4.077, -9.31, 19.635], [-3.455, -3.321, 19.684], [-5.935, -7.292, 19.562], [-5.333, -1.366, 19.685], [-7.801, -5.294, 19.593], [-7.73, -7.084, 20.841], [-0.848, -1.057, 21.015], [-3.367, -5.073, 20.921], [-5.867, -9.071, 20.867], [-5.196, -3.057, 21.009], [-3.078, -1.209, 21.281], [-5.561, -5.161, 21.154], [-8.076, -9.193, 21.25], [-7.387, -3.176, 21.24], [-3.727, -7.18, 21.121]]}, "structure_relaxed_in_r2scan": {"lattice_angstrom": [[-6.212, 0.0, 0.0], [-3.106, -9.947, 0.0], [1.752, 4.409, 38.297]], "species": ["Re", "Re", "Re", "Re", "Re", "Re", "Re", "Re", "Re", "Re", "B", "B", "Re", "Re", "B", "Re", "Re", "Re", "B", "B", "N", "Al", "N", "Al", "Al", "Al", "N", "N", "N", "Al", "N", "Al", "Al", "N", "Al", "N", "N", "Al", "N", "Al", "N", "Al", "N", "Al", "N", "N", "N", "N", "Al", "Al", "Al", "Al", "Al", "N", "Al", "N", "Al", "N", "Al", "N", "Al", "N", "Al", "N", "Al", "N", "Al", "N", "Al", "N", "Al", "N", "Al", "N", "Al", "N", "Al", "N", "Al", "N", "Al", "N", "Al", "N", "Al", "N", "Al", "N", "Al", "N", "Al", "N", "Al", "N", "Al", "N", "Al", "N", "Al", "N", "Al", "N", "Al", "N", "Al", "N", "Al", "N", "Al", "N", "Al", "N", "Al", "N", "Al", "N", "Al", "N", "Al", "N", "Al", "N", "Al", "N", "Al", "N", "Al", "N", "Al", "N", "Al", "N", "Al", "Al", "Al", "Al", "N", "N", "N", "N", "N", "Al", "Al", "N", "N", "Al", "Al", "N", "Al", "N", "Al", "N", "Al", "N", "N", "Al", "N", "N", "Al", "N", "Al", "Al", "N", "Al", "B", "B", "Re", "Re", "B", "B", "Re", "B", "Re", "Re", "B", "Re", "Re", "Re", "Re", "Re", "Re", "Re", "Re", "Re", "Re", "B", "B", "B", "B", "B", "Re", "Re", "Re", "Re", "Re", "Re", "Re", "Re", "Re", "Re", "Re", "Re", "Re", "Re", "Re", "B", "B", "B", "B", "B", "Re", "Re", "Re", "Re", "Re"], "cartesian_positions_angstrom": [[-0.407, -0.017, -15.91], [-4.794, -2.014, -15.977], [-2.976, -3.962, -15.816], [-5.424, -7.98, -15.707], [-7.277, -5.982, -15.648], [-3.033, -0.514, -14.845], [-1.138, -2.24, -14.702], [-5.46, -4.269, -14.502], [-7.956, -8.453, -14.576], [-3.644, -6.346, -14.544], [-8.024, -6.609, -13.539], [-3.686, -4.465, -13.434], [-5.451, -1.032, -13.584], [-4.125, -8.963, -13.533], [-6.208, -8.89, -13.404], [-1.567, -4.513, -13.437], [-5.964, -6.75, -13.304], [-3.293, -2.433, -13.22], [-6.646, -2.774, -12.632], [-3.264, -7.354, -12.513], [-6.227, -1.958, -11.393], [-3.047, 0.072, -11.329], [-3.103, -1.848, -11.272], [-3.163, -9.823, -11.291], [-3.047, -4.936, -11.207], [-6.298, -4.907, -11.22], [-6.16, -6.792, -11.165], [-3.09, -6.843, -11.133], [-7.753, -9.346, -10.389], [-4.659, -2.482, -10.39], [-4.666, -4.355, -10.36], [-1.581, -2.468, -10.333], [-7.708, -7.447, -10.33], [-4.672, -9.352, -10.255], [-4.664, -7.458, -10.285], [-1.571, -4.328, -10.186], [-4.67, -1.883, -8.589], [-4.654, 0.02, -8.565], [-1.552, -1.874, -8.544], [-4.665, -4.954, -8.541], [-7.755, -6.87, -8.521], [-1.556, 0.011, -8.492], [-4.654, -6.851, -8.505], [-7.767, -4.969, -8.461], [-3.093, -9.348, -7.631], [-6.223, -9.348, -7.623], [-6.202, -4.368, -7.61], [-3.124, -4.368, -7.612], [-3.115, -2.472, -7.645], [-6.211, -2.473, -7.641], [-3.099, -7.45, -7.623], [-6.207, -7.448, -7.614], [-3.112, -4.959, -5.824], [-3.104, -6.858, -5.83], [-6.206, -4.958, -5.822], [-6.212, -6.857, -5.826], [-3.101, -9.932, -5.832], [-6.21, -1.884, -5.843], [-6.217, -9.934, -5.829], [-3.109, -1.885, -5.846], [-4.659, -7.446, -4.931], [-4.659, -9.345, -4.931], [-7.765, -7.446, -4.931], [-7.765, -9.345, -4.931], [-1.553, -2.472, -4.931], [-1.553, -4.371, -4.931], [-4.659, -2.472, -4.931], [-4.659, -4.371, -4.931], [-1.553, -4.959, -3.138], [-7.765, -6.858, -3.138], [-4.659, -4.959, -3.138], [-4.659, -6.858, -3.138], [-7.765, -9.932, -3.138], [-4.659, -1.885, -3.138], [-4.659, -9.932, -3.138], [-1.553, -1.885, -3.138], [-3.106, -7.446, -2.242], [-3.106, -9.345, -2.242], [-6.212, -7.446, -2.242], [-6.212, -9.345, -2.242], [-6.212, -2.472, -2.242], [-6.212, -4.371, -2.242], [-3.106, -2.472, -2.242], [-3.106, -4.371, -2.242], [-6.212, -4.959, -0.448], [-6.212, -6.858, -0.448], [-3.106, -4.959, -0.448], [-3.106, -6.858, -0.448], [-6.212, -9.932, -0.448], [-3.106, -1.885, -0.448], [-3.106, -9.932, -0.448], [-6.212, -1.885, -0.448], [-7.765, -7.446, 0.448], [-7.765, -9.345, 0.448], [-4.659, -7.446, 0.448], [-4.659, -9.345, 0.448], [-4.659, -2.472, 0.448], [-4.659, -4.371, 0.448], [-1.553, -2.472, 0.448], [-1.553, -4.371, 0.448], [-4.659, -4.959, 2.242], [-4.659, -6.858, 2.242], [-1.553, -4.959, 2.242], [-7.765, -6.858, 2.242], [-4.659, -9.932, 2.242], [-1.553, -1.885, 2.242], [-7.765, -9.932, 2.242], [-4.659, -1.885, 2.242], [-6.212, -7.446, 3.138], [-6.212, -9.345, 3.138], [-3.106, -7.446, 3.138], [-3.106, -9.345, 3.138], [-3.106, -2.472, 3.138], [-3.106, -4.371, 3.138], [-6.212, -2.472, 3.138], [-6.212, -4.371, 3.138], [-3.106, -4.959, 4.931], [-3.106, -6.858, 4.931], [-6.212, -4.959, 4.931], [-6.212, -6.858, 4.931], [-3.106, -9.932, 4.931], [-6.212, -1.885, 4.931], [-6.212, -9.932, 4.931], [-3.106, -1.885, 4.931], [-4.664, -7.446, 5.83], [-4.661, -9.344, 5.83], [-7.761, -7.447, 5.83], [-7.761, -9.346, 5.834], [-1.555, -2.473, 5.83], [-1.556, -4.372, 5.829], [-4.656, -2.47, 5.832], [-4.659, -4.37, 5.827], [-4.664, -4.954, 7.621], [-7.779, -4.959, 7.626], [-1.554, 0.014, 7.625], [-4.645, 0.016, 7.634], [-4.651, -1.881, 7.625], [-1.554, -1.883, 7.62], [-7.759, -6.86, 7.623], [-4.674, -6.855, 7.623], [-6.223, -4.37, 8.508], [-3.112, -7.451, 8.491], [-6.211, -2.47, 8.509], [-3.118, -4.357, 8.529], [-3.104, -9.344, 8.504], [-3.1, -2.462, 8.536], [-6.215, -7.455, 8.546], [-6.197, -9.351, 8.56], [-6.222, -4.969, 10.289], [-3.116, -6.823, 10.245], [-3.171, -4.96, 10.326], [-6.206, -1.864, 10.289], [-6.194, 0.016, 10.294], [-6.235, -6.843, 10.359], [-3.088, -1.877, 10.348], [-3.082, 0.024, 10.388], [-1.586, -4.396, 11.14], [-4.723, -4.384, 11.196], [-7.822, -7.424, 11.205], [-7.768, -9.302, 11.139], [-1.521, -2.45, 11.242], [-4.675, -2.497, 11.225], [-4.614, -9.237, 11.199], [-4.637, -7.319, 11.244], [-7.541, -4.335, 12.576], [-4.081, -9.05, 12.617], [-7.968, -9.31, 13.236], [-5.105, -4.711, 13.402], [-4.668, -2.293, 13.34], [-0.468, -0.625, 13.313], [-3.38, -7.081, 13.564], [-7.466, -7.278, 13.59], [-2.782, -0.898, 13.776], [-6.942, -2.654, 13.729], [-3.088, -4.919, 13.657], [-7.5, -5.291, 14.577], [-5.673, -7.213, 14.737], [-3.301, -3.115, 14.872], [-3.943, -9.186, 14.986], [-5.213, -1.169, 15.104], [-6.373, -9.592, 16.049], [-8.19, -7.64, 15.868], [-3.89, -5.607, 15.821], [-5.796, -3.626, 15.93], [-1.472, -1.636, 16.116], [-1.756, -0.078, 17.58], [-4.262, -4.126, 17.372], [-6.699, -8.062, 17.529], [-6.104, -2.106, 17.513], [-2.378, -6.135, 17.359], [-6.355, -5.957, 17.148], [-8.87, -9.921, 17.332], [-2.054, -4.0, 17.203], [-4.498, -7.898, 17.199], [-3.905, -2.011, 17.281], [-8.467, -7.768, 18.783], [-1.654, -1.845, 18.864], [-4.082, -5.766, 18.733], [-6.636, -9.811, 18.862], [-5.964, -3.816, 18.765], [-4.044, -9.32, 19.686], [-3.445, -3.349, 19.728], [-5.889, -7.295, 19.605], [-5.33, -1.379, 19.742], [-7.761, -5.314, 19.629], [-7.684, -7.104, 20.882], [-0.859, -1.076, 21.056], [-3.307, -5.058, 20.972], [-5.85, -9.095, 20.896], [-5.158, -3.045, 21.078], [-3.102, -1.231, 21.353], [-5.515, -5.16, 21.211], [-8.066, -9.211, 21.3], [-7.379, -3.188, 21.321], [-3.673, -7.18, 21.156]]}}], "notes_on_the_results": {"notes": ["the search could add or remove atoms at the chemical potentials given, as if from a reservoir, and the interface energy includes what that gained; had the two crystals been their only source, with pure elements left over, the same cells would give 3.43 J/m², or less if those elements reacted in turn"]}, "run_times": ["structure search with the learned potential PET-MAD (215 atoms): 1,580 s on 16 vCPUs (AMD EPYC).", "r²SCAN relaxation in our DFT code (215 atoms): 297 s on 16 vCPUs (Intel Xeon).", "r²SCAN single point in our DFT code (215 atoms): 1,622 s on 16 vCPUs (Intel Xeon)."]}